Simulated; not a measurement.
{"formula": "Rb2NaScBr6", "space_group": "I4/m", "property": "band gap", "method": {"name": "HSE06, without phonons or spin–orbit coupling, but for the values that name the coupling", "program": "dft"}, "notes": ["Coordinates of k are in the reciprocal axes of the conventional cell."], "structure": {"cell": {"a": 7.558, "c": 11.143}, "sites": [["Rb", "4d", 0, 0.5, 0.25], ["Na", "2a", 0, 0, 0], ["Sc", "2b", 0, 0, 0.5], ["Br", "4e", 0, 0, 0.2615], ["Br", "8h", 0.2049, 0.3146, 0]], "relaxed_in": "r²SCAN+rVV10", "starting_structure": "a calculated one from the Open Quantum Materials Database"}, "values": {"band_gap_eV": 4.66, "gap_type": "direct", "valence_top_at": "zone-boundary point k = (0.5, 0.5, 0)", "conduction_bottom_at": "zone-boundary point k = (0.5, 0.5, 0)", "least_direct_gap_eV": 4.66, "band_gap_with_spin_orbit_eV": 4.57}, "ground_state": {"method": "r²SCAN+rVV10", "program": "dft", "energy_above_hull_meV_per_atom": 0, "band_gap_eV": 3.65, "magnetic_order": "none"}, "notes_on_the_results": {"notes": ["The valence bands are as high at a point near k = (0.27, 0.27, 0), to within 0.01 eV.", "The gap with spin–orbit coupling is HSE06's, less the 0.09 eV that the coupling takes from the gap in r²SCAN on this structure."], "on_the_method": {"known_error": "In our tests on ten ionic halides to which it gave 4 to 6 eV, HSE06 was 1.1 to 2.6 eV narrower than the measured band gap."}}, "run_times": {"this_property": ["HSE06 single point with band energies (10 atoms, 16 k-points, bands at 3 k-points): 32 s on 16 vCPUs (Intel Xeon).", "r²SCAN single point, 2 runs (10 atoms): 7 s (3×3×3 k-mesh) and 8 s (5×5×5 k-mesh) on 4 vCPUs (Intel Xeon).", "r²SCAN single point with band energies, 2 runs (10 atoms, 3×3×3 k-mesh): 9 s (bands at 53 k-points) and 14 s (bands at 33 k-points) on 4 vCPUs (Intel Xeon).", "r²SCAN+SOC single point with band energies (10 atoms, 3×3×3 k-mesh, with a search for the band edges over many further k-points): 10 s on 16 vCPUs (Intel Xeon).", "Together these used 14 vCPU-minutes.", "Of these, the runs added for a study of the band edges with spin–orbit coupling (methods run: r²SCAN, r²SCAN+SOC) used 5.2 vCPU-minutes.", "A calculation may also rest on runs that weren't added for it."]}}